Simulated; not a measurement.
{"formula": "Cu2ZnSiTeSe3", "space_group": "Cm", "property": "effective masses", "method": {"name": "r²SCAN without spin–orbit coupling or phonons, as the bare bands' conductivity masses, averaged over each edge's carriers at 300 K", "program": "The DFT code and BoltzTraP2 26.3.1"}, "notes": ["A carrier's mass is the harmonic mean over directions.", "The distance to the next band is the least at one k-point, among the states within 0.1 eV of the edge.", "Spin–orbit coupling on its heavy atoms can change the masses markedly.", "The remaining notes are on the crystal's structure and ground state.", "r²SCAN puts Cu's and Ag's filled d levels too high, so such a compound's gap is typically 0.6 to 1.1 eV too narrow, and can close."], "caution": "Some of these results are doubtful; see the notes after them.", "structure": {"cell": {"a": 8.013, "b": 7.932, "c": 6.888, "beta": 124.97}, "sites": [["Cu", "4b", 0, 0.2351, 0], ["Zn", "2a", 0.4957, 0, 0.4789], ["Si", "2a", 0.9779, 0, 0.4797], ["Te", "2a", 0.3614, 0, 0.7488], ["Se", "2a", 0.873, 0, 0.7303], ["Se", "4b", 0.3649, 0.264, 0.2343]], "relaxed_in": "r²SCAN", "starting_structure": "a calculated one from the Open Quantum Materials Database"}, "values": {"electron_mass_mₑ": 0.14, "electron_masses_by_direction_mₑ": {"along b": 0.13, "at 9° from c": 0.15, "at 9° from the normal to the bc plane": 0.16}, "electron_density_of_states_mass_mₑ": 0.13, "effective_density_of_conduction_states_at_300_K_per_cm3": 1.2e+18, "conduction_bottom_at": "Γ", "distance_to_the_next_conduction_band_eV": 0.94, "hole_mass_mₑ": 0.52, "hole_masses_by_direction_mₑ": {"along b": 0.24, "at 6° from the normal to the ab plane": 0.76, "at 6° from a": 4.9}, "hole_density_of_states_mass_mₑ": 0.95, "effective_density_of_valence_states_at_300_K_per_cm3": 2.3e+19, "valence_top_at": "Γ", "distance_to_the_next_valence_band_eV": 0.04}, "ground_state": {"method": "r²SCAN", "program": "dft", "energy_above_hull_meV_per_atom": 30, "magnetic_order": "none"}, "notes_on_the_results": {"notes": ["The gap of these bands, 0.67 eV, is well under HSE06's with spin–orbit coupling, 1.26, so a light band's mass is probably too light."], "on_the_method": {"known_error": "These bands' gap is far from HSE06's, which our tests don't cover, and a light band's mass can then be off by a factor of two or more."}}, "run_times": {"this_property": ["r²SCAN single point with band energies, 2 runs (8 atoms, 128 k-points): 14 s (bands at 1 k-point) and 23 s (bands at 89 k-points) on 4 vCPUs (AMD EPYC).", "r²SCAN single point with band energies, 4 runs (8 atoms, 128 k-points): from 13 s (bands at 320 k-points) to 17 s (bands at 259 k-points) on 16 vCPUs (AMD EPYC), summing to 60 s.", "BoltzTraP2, band interpolation and Boltzmann transport (8 atoms, 4 bands, 603 irreducible k-points): 4 s on 4 vCPUs (AMD EPYC).", "Together these used 19 vCPU-minutes."]}}